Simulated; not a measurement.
{"material": "amorphous Ta₀.₉Zn₀.₁O₂.₃₅ on 4H-SiC", "family": "amorphous insulators on GaN and silicon carbide", "design": {"channel": "4H-SiC", "host": "Ta", "guest": "Zn", "share": 0.1, "nitrogen": 0}, "what": "band alignment of amorphous Ta₀.₉Zn₀.₁O₂.₃₅ on 4H-SiC(0001)", "method": "The line-up is the mean of 10 stacks in r²SCAN, and the insulator's edges are the median of 6 vibrating cells in dielectric-dependent PBE0. All were quenched with the learned potential PET-MAD. The channel's edges are HSE06's, with spin–orbit coupling. The code is our DFT code, but for the channel's lattice and spin–orbit shift and the permittivity, which are VASP's. The interfaces are abrupt, with no interlayer. A stack has a gap if r²SCAN gives it over 0.3 eV at its one k-point. The others are averaged in, and the barriers are unsound if they are the majority. The optical permittivity is from r²SCAN in VASP.", "check_against_measurements": {"summary": "Barriers for holes were compared with 18 photoemission values from three groups, mostly of simple oxides on GaN. A change of insulator within one group's values was 0.63 eV off, against 1.03 eV for predicting no change, but among the metal oxides alone it was hardly better than predicting no change. Barriers for electrons failed the same check (1.6 eV off, no better than no change), and oxynitrides, the interface's own dipole and the other properties are unchecked.", "properties": {"barrier for holes": {"bar": "missed, with an error in a change of 0.63 eV, where 0.5 was allowed and predicting no change gives 1.03", "least_change_taken_as_resolved": "0.65 eV"}}, "failed": {"barrier for electrons": "an error in a change of 1.63 eV, against a bar of 0.50 and 1.60 for predicting no change"}}, "known_limit": "Against 12 measured cases on GaN and SiC, ten of this method's conduction edges were within about 0.8 eV, as often high as low. MgO's was about 3 eV too low, and that of an oxide of Al and Ti 1.5 eV too high. So a change in the barrier for electrons between insulators was no better than predicting none.", "caveats": ["By our own rule, a cell is partly crystallised if its cations' strongest Bragg peak is over half a perfect crystal's. Glassy ones have 0.15 to 0.4 of it, and some lie between.", "The hybrid's gaps of these glasses can miss those of real films by about 2 eV either way. Silica's is 9.9 eV against a measured 8.9 (Afanas'ev and Stesmans, 2000), and MgO's barriers on GaN are 2.3 eV for holes and 0.1 for electrons, against a measured 1.2 and 2.8 (Supardan and colleagues, 2019)."], "percent_of_stacks_with_a_gap": 100.0, "channel_gap_ev": 3.137, "values": {"electron_barrier_ev": 0.257, "hole_barrier_ev": 2.098, "insulator_gap_ev": 5.492, "density_g_cm3": 6.752, "optical_permittivity": 3.894}, "standard_errors_of_sampling": {"electron_barrier_ev": 0.087, "hole_barrier_ev": 0.084, "insulator_gap_ev": 0.029, "density_g_cm3": 0.079, "optical_permittivity": 0.042}, "partly_crystallised_but_counted_with_the_rest": {"stacks": "0 of 10", "cells_of_the_glass": "0 of 6"}, "definitions": "The barrier for holes is the channel's valence edge less the insulator's, and that for electrons is the insulator's conduction edge less the channel's. By our own rule, the glass's valence edge passes over one filled level for every 20 anions, which in oxides usually puts it 0.2 to 0.7 eV under the highest, and with nitrogen can put it further. Its conduction edge passes over up to as many empty levels that are spread over fewer than ten atoms.", "run_times": ["r²SCAN and HSE06 on the channel's crystal in our DFT code (8 atoms): 8 s on 16 vCPUs (Intel Xeon).", "melt, quench and vibrations of the glass with PET-MAD, 6 runs (97 atoms): 1,126 to 2,137 s each on 4 vCPUs (AMD EPYC, Intel Xeon).", "r²SCAN relaxation of the glass in our DFT code, 6 runs (97 atoms): 200 to 840 s each on 16 vCPUs (Intel Xeon).", "levels of the glass in our DFT code, once with HSE06 and twice with dielectric-dependent PBE0, 6 runs (97 atoms): 305 to 624 s each on 16 vCPUs (Intel Xeon).", "melt and quench of the insulator on the channel with PET-MAD, 10 runs (277 atoms): 1,338 to 4,144 s each on 16 vCPUs (AMD EPYC).", "r²SCAN relaxation of the stack in our DFT code, 10 runs (373 atoms): 227 to 545 s each on 16 vCPUs (Intel Xeon)."]}